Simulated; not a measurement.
{"formula": "K4SiO4", "space_group": "P2_1/c", "property": "elastic stiffness", "method": {"name": "r²SCAN, from the stresses under strains of about 1% with the atoms relaxed, at 0 K", "program": "dft", "known_error": "In our tests of r²SCAN on semiconductors and insulators without moments, the bulk modulus was typically 6% from the measured one (167 crystals), and the shear modulus 4%, mostly too high (57)."}, "notes": ["The constants are the independent ones, in Voigt's notation, with x along a and y in the plane of a and b.", "The first three moduli are a polycrystal's, as Hill's means of Reuss's and Voigt's bounds, and they give the sound speeds and the Debye temperature. The hydrostatic bulk modulus is a single crystal's, in the limit of zero pressure. The minimum conductivity is Cahill's estimate of what vibrations alone would carry in the same solid fully disordered, at high temperature, and isn't the crystal's.", "An elastically stable crystal can still have unstable vibrations.", "The remaining notes are on the crystal's structure and ground state.", "The gap in r²SCAN is typically 20 to 30% too narrow, by our tests."], "caution": "Some of these results are doubtful; see the notes after them.", "values": {"bulk_modulus_GPa": 39.0, "shear_modulus_GPa": 12.8, "young_modulus_GPa": 34.5, "poisson_ratio": 0.35, "elastically_stable": true, "elastic_constants_GPa": {"C11": 69.6, "C12": 32.6, "C13": 29.9, "C22": 68.6, "C23": 14.5, "C33": 63.6, "C44": 5.5, "C55": 19.4, "C66": 8.7, "C15": -2.1, "C25": -0.3, "C35": -1.2, "C46": -2.0}, "density_g_per_cm3": 2.62, "hydrostatic_bulk_modulus_GPa": 38.5, "bulk_modulus_bounds_GPa": [38.5, 39.5], "shear_modulus_bounds_GPa": [10.5, 15.0], "universal_anisotropy_index": 2.2, "bulk_over_shear_modulus": 3.06, "young_moduli_along_x_y_z_GPa": [45.2, 53.3, 50.7], "linear_compressibilities_along_x_y_z_per_TPa": [5.01, 9.85, 11.2], "longitudinal_sound_speed_km_per_s": 4.62, "transverse_sound_speed_km_per_s": 2.2, "mean_sound_speed_km_per_s": 2.48, "debye_temperature_K": 284, "minimum_lattice_thermal_conductivity_W_per_m_K": 0.75}, "structure": {"cell": {"a": 10.34, "b": 6.404, "c": 10.288, "beta": 112.56}, "sites": [["K", "4e", 0.065, 0.0894, 0.2008], ["K", "4e", 0.1582, 0.6112, 0.0801], ["K", "4e", 0.3699, 0.6701, 0.8894], ["K", "4e", 0.4251, 0.1885, 0.7947], ["Si", "4e", 0.2406, 0.131, 0.9885], ["O", "4e", 0.0887, 0.2325, 0.9709], ["O", "4e", 0.219, 0.4995, 0.3434], ["O", "4e", 0.3028, 0.5244, 0.6281], ["O", "4e", 0.3538, 0.1755, 0.5104]], "relaxed_in": "r²SCAN", "starting_structure": "a measured one from the Crystallography Open Database"}, "ground_state": {"method": "r²SCAN", "program": "dft", "energy_above_hull_meV_per_atom": 0, "magnetic_order": "none"}, "notes_on_the_results": {"notes": ["The crystal is so anisotropic that its polycrystal's shear modulus, and what follows from that, is only a rough guide."]}, "run_times": {"this_property": ["r²SCAN relaxation in a fixed cell for the elastic constants, 9 runs (36 atoms, 32 k-points): from 16 s (1 step) to 33 s (5 steps) on 16 vCPUs (AMD EPYC), summing to 4.0 min."]}}